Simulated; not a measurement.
{"formula": "SrIn2S4", "space_group": "Fddd", "property": "point defect", "of": {"defect": "Sn on In's site", "site": ["In", "32h", 0.1242, 0.2507, 0.488]}, "method": {"name": "HSE06 supercell at one k-point, with the atoms held where r²SCAN+rVV10 left them after a search in PBEsol, and corrected for its size", "program": "VASP 6.6.1, with our DFT code for the band gap and the permittivities, and pydefect 0.10.1 for the correction"}, "notes": ["Charges from +1 to −1 were calculated, in a supercell of 56 atoms whose images lie 12.3 Å apart. There, at one mean-value k-point, away from Γ, VASP relaxed twelve defect structures with PBEsol, and then, with r²SCAN+rVV10, the best at each charge that the defect held. A relaxation stops, often at its first step in the second functional, once it is predicted to gain under 4 meV more in the first or 8 meV in the second, and that gain is counted. One that runs out of steps may have up to 50 meV left. The size correction (after Kumagai and Oba) uses a static permittivity of 8.1 to 10.9 by axis. Of two sites it is on the one that is lowest at a charge of +1, by 0.06 eV in PBEsol. Its other charges were started only there, and on another site its levels may differ.", "Only the nearest neighbours are listed, so longer bonds may be left out.", "The remaining notes are on the crystal's structure and ground state.", "The gap in r²SCAN+rVV10 is typically 20 to 30% too narrow, by our tests."], "caution": "Some of these results are doubtful; see the notes after them.", "structure": {"origin_choice": 2, "cell": {"a": 13.066, "b": 20.901, "c": 21.098}, "sites": [["Sr", "8a", 0.125, 0.125, 0.125], ["Sr", "8b", 0.125, 0.125, 0.625], ["Sr", "16f", 0.125, 0.3717, 0.125], ["In", "32h", 0.0911, 0, 0.9464], ["In", "32h", 0.1242, 0.2507, 0.488], ["S", "32h", -0.0011, 0.0895, 0.9997], ["S", "32h", 0.006, 0.0016, 0.1565], ["S", "32h", 0.0014, 0.0888, 0.5], ["S", "32h", 0.0182, -0.0014, 0.6628]], "relaxed_in": "r²SCAN+rVV10", "starting_structure": "a measured one from the Crystallography Open Database"}, "values": {"host_band_gap_eV": 3.22, "stable_charges": [1, -1], "further_charges_may_be_stable": true, "transition_levels": [{"charges": "+1/-1", "above_valence_band_eV": 2.53, "below_conduction_band_eV": 0.69}]}, "ground_state": {"method": "r²SCAN+rVV10", "program": "our DFT code", "energy_above_hull_meV_per_atom": 0, "magnetic_order": "none"}, "notes_on_the_results": {"notes": ["VASP then ran HSE06 on three of the defect's structures and on the perfect cell, with the atoms held. Those are the states that were stable in r²SCAN or might become so, and the hybrid hasn't tested any other charge. The valence-band top is the perfect cell's highest level, moved by r²SCAN's step from its k-point to the true top, and the gap of 3.2 eV is HSE06's by our DFT code.", "As the Fermi level rises through the gap, the defect's charge goes from +1 to −1. (+1/−1) lies 2.53 eV above the valence-band top and 0.69 eV below the conduction-band bottom. It takes more than one electron at once, but there the charge 0 lies 0.02 eV higher, so near that a negative U isn't shown.", "Counting from the valence-band top, the study from r²SCAN+rVV10's energies, in the same gap, has (+1/0) at 2.42 eV; (0/−1) at 2.47 eV.", "At a charge of +1, it has 4 S at 2.36 to 2.43 Å, where In had 4 S at 2.42 to 2.51 Å. At a charge of −1, it has 4 S at 2.55 to 3.04 Å, where In had 4 S at 2.42 to 2.51 Å, and lies 0.3 Å off the site, and one S atom has moved 0.8 Å away from the defect's site.", "HSE06 often makes so wide a gap too narrow, by a few tenths of an eV or, in the widest, by over 2 eV, so levels may lie further from one edge or both than is given, and one just inside the true gap may be missed."], "on_the_method": {"known_error": "Twenty donors' levels were 0.13 eV from measured ones on average, but the eight deeper than 0.1 eV were 0.3 off and the worst 1.2."}}, "run_times": {"this_property": ["Our DFT code, r²SCAN single point, 2 runs (56 atoms): 15 s (2×2×2 k-mesh) and 24 s (3×3×3 k-mesh) on 16 vCPUs (AMD EPYC).", "Our DFT code, r²SCAN single point with band energies, 2 runs (56 atoms, 2×2×2 k-mesh): 33 s (bands at 11 k-points) and 68 s (bands at 36 k-points) on 16 vCPUs (AMD EPYC).", "Our DFT code, HSE06 single point with band energies (56 atoms, 4 k-points, bands at 2 k-points): 4.2 min on 32 vCPUs (AMD EPYC).", "Our DFT code, r²SCAN single point with band energies (56 atoms, 3×3×3 k-mesh, bands at 4 k-points): 26 s on 16 vCPUs (AMD EPYC).", "Our DFT code, r²SCAN DFPT Γ-point phonons, permittivity and Born charges with their ground state (56 atoms, 16 k-points, further k-points of its own for the field's response): 10 min on 16 vCPUs (AMD EPYC).", "pydefect, finite-size charge corrections, 13 runs: 2 to 3 s each on 4 vCPUs, summing to 31 s.", "Its runs, timed or not, include those on the perfect crystal, and the semilocal search for the defect's structures."]}}